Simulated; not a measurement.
{"formula": "KZnBr3·2H2O", "space_group": "P2_1/c", "property": "band gap", "method": {"name": "HSE06, without phonons or spin–orbit coupling, but for the values that name the coupling", "program": "dft"}, "notes": ["The change that spin–orbit coupling makes to the gap is from HSE06 made self-consistent with it."], "values": {"band_gap_eV": 5.14, "gap_type": "direct", "valence_top_at": "Γ", "conduction_bottom_at": "Γ", "least_direct_gap_eV": 5.14, "band_gap_with_spin_orbit_eV": 4.99, "least_direct_gap_with_spin_orbit_eV": 4.99}, "structure": {"cell": {"a": 6.663, "b": 12.352, "c": 11.109, "beta": 116.49}, "sites": [["K", "4e", 0.2322, 0.1708, 0.4955], ["Zn", "4e", 0.502, 0.0743, 0.2422], ["O", "4e", 0.0777, 0.6855, 0.6813], ["O", "4e", 0.4009, 0.6879, 0.3531], ["H", "4e", -0.0018, 0.6383, 0.7149], ["H", "4e", 0.1457, 0.6373, 0.6411], ["H", "4e", 0.2739, 0.7353, 0.2936], ["H", "4e", 0.3632, 0.6584, 0.4215], ["Br", "4e", 0.1139, 0.107, 0.1698], ["Br", "4e", 0.2719, 0.6029, 0.0228], ["Br", "4e", 0.4266, 0.0996, 0.8267]], "relaxed_in": "r²SCAN", "starting_structure": "a calculated one from the Materials Project"}, "ground_state": {"method": "r²SCAN", "program": "dft", "energy_above_hull_meV_per_atom": 0, "band_gap_eV": 4.43, "magnetic_order": "none"}, "notes_on_the_results": {"on_the_method": {"known_error": "In our tests on crystals other than halides to which it gave 4 to 6 eV, HSE06 missed 14 measured band gaps by 0.4 eV on average, nearly always too narrow, and 28 edges of absorption by as much, either way."}}, "run_times": {"this_property": ["HSE06 single point with band energies, 2 runs (44 atoms): 36 s (8 k-points, bands at 4 k-points) and 44 s (6 k-points, bands at 6 k-points) on 32 vCPUs (AMD EPYC).", "r²SCAN+SOC single point with band energies (44 atoms, 12 k-points, with a search for the band edges over many further k-points): 37 s on 16 vCPUs (AMD EPYC).", "HSE06+SOC single point (44 atoms, 6 k-points): 86 s on 32 vCPUs (AMD EPYC).", "Together these used 98 vCPU-minutes."]}}